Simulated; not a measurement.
{"formula": "RbZnI3", "space_group": "Cmc2_1", "property": "electric field gradients and quadrupole couplings", "method": {"name": "r²SCAN+rVV10", "program": "dft", "known_error": "In our tests on 74 crystals, 83 quadrupole couplings of various elements lay typically 10% from the measured ones, and within 25% four times in five, though small ones can be far off."}, "notes": ["The gradients are for atoms at rest. Vzz is the tensor's principal value of largest size. A coupling is the size of eQVzz/h, for the isotope's tabulated quadrupole moment Q (Stone, IAEA, INDC(NDS)-0833, 2021). A site's number counts its element's sites in the structure's order.", "Spin–orbit coupling is left out, which can move the gradients at and beside I. In our tests it moved some heavy elements' by next to nothing, and Bi's in Bi₂Se₃ by over half.", "The remaining notes are on the crystal's structure and ground state.", "The gap of a halide in r²SCAN+rVV10 is typically 25 to 35% too narrow, by our tests.", "With spin–orbit coupling a gap in r²SCAN+rVV10 is usually too narrow, so it needn't be nearer the real one than the gap without."], "caution": "The crystal's structure or ground state is in some doubt; see the notes after the results.", "structure": {"cell": {"a": 8.318, "b": 14.481, "c": 6.765}, "sites": [["Rb", "4a", 0, 0.1384, 0], ["Zn", "4a", 0, 0.4264, 0.124], ["I", "4a", 0, 0.4002, 0.5131], ["I", "8b", 0.2317, 0.145, 0.51]], "relaxed_in": "r²SCAN+rVV10", "starting_structure": "a calculated one from the Open Quantum Materials Database"}, "values": {"sites": {"Rb": {"Vzz_1e21_V_per_m2": 1.58, "asymmetry": 0.06, "isotope": "87Rb", "quadrupole_coupling_size_MHz": 5.11, "highest_NQR_line_MHz": 2.55}, "Zn": {"Vzz_1e21_V_per_m2": -2.66, "asymmetry": 0.42, "isotope": "67Zn", "quadrupole_coupling_size_MHz": 7.86, "highest_NQR_line_MHz": 2.28}, "I1": {"Vzz_1e21_V_per_m2": -33.2, "asymmetry": 0.49, "Vzz_axis": "along a", "isotope": "127I", "quadrupole_coupling_size_MHz": 552, "highest_NQR_line_MHz": 159}, "I2": {"Vzz_1e21_V_per_m2": 34.2, "asymmetry": 0.16, "Vzz_axis": "towards a neighbouring Zn", "isotope": "127I", "quadrupole_coupling_size_MHz": 569, "highest_NQR_line_MHz": 170}}}, "ground_state": {"method": "r²SCAN+rVV10", "program": "dft", "energy_above_hull_meV_per_atom": 20, "magnetic_order": "none"}, "notes_on_the_results": {"notes": ["By Löwdin's projections, I1's p orbital along the axis of Vzz holds 1.96 electrons, and the two across it 1.79 each on average; I2's p orbital along the axis of Vzz holds 1.74 electrons, and the two across it 1.94 each on average. These counts move charge from anions to cations, so they compare only between sites with like neighbours, and to about 0.03 electron. In our tests such counts followed large changes of a gradient, but not always those of about 10%.", "The remaining notes are on the crystal's structure and ground state.", "The crystal's relaxation moved far from the starting structure.", "The crystal's relaxation began in space group P2_1 with 10 atoms in the primitive cell, and ended within 0.03 Å of the higher symmetry of space group Cmc2_1."]}, "run_times": {"this_property": ["r²SCAN+rVV10 single point with electric field gradients (10 atoms, 90 k-points): 27 s on 4 vCPUs (AMD EPYC).", "r²SCAN+rVV10 single point (10 atoms, 90 k-points): 84 s on 4 vCPUs (Intel Xeon).", "Together these used 7.4 vCPU-minutes."]}}